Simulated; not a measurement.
{"material": "monolayer SnS₂ on Sc(0001)", "family": "contacts to monolayer semiconductors", "design": {"channel": "SnS2", "contact": "Sc", "face": null}, "system": "monolayer SnS₂ on Sc(0001)", "channel": "SnS₂", "contact": "Sc", "contact_structure": "hcp", "contact_face": "(0001)", "method": "One unstrained sheet on a slab of the contact, relaxed in r²SCAN+rVV10 by our DFT code, with 0.1 eV of Gaussian smearing, from a structure that the learned potential PET-MAD had chosen and relaxed. The free sheet's HSE06 band edges, with spin–orbit shifts from r²SCAN in VASP, are placed by the electrostatic potential at the sheet's innermost atoms. The values are the cells' weighted mean.", "check_against_measurements": {"summary": "Against published spectra of 18 monolayers on clean conductors (such as those of Bruix et al.), hole barriers were 0.20 eV off (root mean square, and 0.64 at worst), and the change from one channel to another 0.13 eV off, while three monolayer transistors' electron barriers (Xing et al. and Liu et al.) were 0.16 to 0.63 eV under the calculated ones. The change from one contact to another is much less sure: in those spectra it was 0.23 eV off, no better than predicting no change (0.20), and in devices, mostly of thicker flakes that were calculated as one sheet, it was 0.34 eV off against 0.42, a gain that rests on one laboratory's series, with only 5 of 14 large calculated changes measured at half their size or more. One more measured contact gave no result, as its relaxation didn't settle. A later comparison, with one spectrum each of MoSSe, WSSe, PtTe₂, phosphorene, arsenene and PbI₂ (such as that of Sakano et al.), was worse: their hole barriers were 0.38 eV off (0.73 for phosphorene), and a change of channel 0.41 eV, against 0.73 for predicting none. Beyond those, only the dichalcogenides of Mo and W, PtSe₂, InSe and GaSe were compared. The other properties, the metallic compounds and most of the other contacts weren't.", "properties": {"electron barrier": {"bar": "missed, with an error of 0.23 eV in a change of contact in spectra, against 0.20 for predicting no change, though it met the bar in devices and, over all the spectra, for a change of channel", "least_change_taken_as_resolved": "0.45 eV"}, "hole barrier": {"bar": "missed, with an error of 0.23 eV in a change of contact in spectra, against 0.20 for predicting no change, though it met the bar in devices and, over all the spectra, for a change of channel", "least_change_taken_as_resolved": "0.45 eV"}}, "failed": {"a barrier's change between two contacts, against spectra": "an error in a change of 0.23 eV, against a bar of 0.40 and 0.20 for predicting no change, though it beat that against devices"}}, "limits": "This is an ideal, clean and static contact to an undoped sheet, unlike a metal that is evaporated straight onto one. The free sheet's edges are moved rigidly, which leaves out the contact's screening of the gap and the mixing of their states. Barriers read from transistors can be far lower. Only pure Fe, Co and Ni have spin, and no charge density wave is looked for, though a contact's free top layer can relax into one. The sheet can shift one thin slab's work function by up to about 0.3 eV.", "caution": "Some of these results are doubtful; see the notes after them.", "definitions": "The electron barrier is the sheet's conduction edge less the Fermi level, and the hole barrier the Fermi level less its valence edge. The spacing is between the two facing planes of atoms. The work of separation parts the two without letting either relax.", "free_sheet": {"structure": "1T", "lattice_A": [3.655, 3.655], "ionisation_energy_eV": 7.399, "electron_affinity_eV": 4.935}, "values": {"electron_barrier_eV": 1.029, "hole_barrier_eV": 1.435, "work_function_of_slab_underside_eV": 3.672, "vacuum_level_change_on_adding_sheet_eV": 2.334, "rigid_work_of_separation_J_per_m2": 9.665, "spacing_between_outer_planes_A": 1.301}, "cells": [{"contact_thickness": "4 planes", "contact_strains": [-0.0074, -0.0074], "area_A2": 150.42, "weight": 0.5, "values": {"electron_barrier_eV": 1.026, "hole_barrier_eV": 1.437, "work_function_of_slab_underside_eV": 3.631, "vacuum_level_change_on_adding_sheet_eV": 2.372, "rigid_work_of_separation_J_per_m2": 9.663, "spacing_between_outer_planes_A": 1.299}, "largest_force_eV_per_A": 0.011, "structure_from_learned_potential": {"cell_A": [[-3.655, 12.662, 0.0], [-9.138, -9.496, 0.0], [0.0, 0.0, 28.254]], "symbols": ["Sn", "S", "S", "Sn", "S", "S", "Sn", "S", "S", "Sn", "S", "S", "Sn", "S", "S", "Sn", "S", "S", "Sn", "S", "S", "Sn", "S", "S", "Sn", "S", "S", "Sn", "S", "S", "Sn", "S", "S", "Sn", "S", "S", "Sn", "S", "S", "Sc", "Sc", "Sc", "Sc", "Sc", "Sc", "Sc", "Sc", "Sc", "Sc", "Sc", "Sc", "Sc", "Sc", "Sc", "Sc", "Sc", "Sc", "Sc", "Sc", "Sc", "Sc", "Sc", "Sc", "Sc", "Sc", "Sc", "Sc", "Sc", "Sc", "Sc", "Sc", "Sc", "Sc", "Sc", "Sc", "Sc", "Sc", "Sc", "Sc", "Sc", "Sc", "Sc", "Sc", "Sc", "Sc", "Sc", "Sc", "Sc", "Sc", "Sc", "Sc", "Sc", "Sc", "Sc", "Sc", "Sc", "Sc", "Sc", "Sc", "Sc", "Sc", "Sc", "Sc"], "positions_A": [[-11.899, -0.57, 19.793], [-11.918, 1.552, 21.244], [-10.072, 0.537, 16.627], [-13.701, 2.622, 19.737], [-13.743, 4.718, 21.223], [-11.78, 3.962, 16.174], [-15.555, 5.778, 19.76], [-15.55, 7.882, 21.222], [-13.785, 7.409, 16.126], [-10.089, 2.626, 19.795], [-10.087, 4.768, 21.215], [-8.4, 3.772, 16.138], [-11.925, 5.76, 19.733], [-11.886, 7.901, 21.142], [-10.027, 7.0, 16.658], [-13.749, 8.965, 19.745], [-13.72, 11.049, 21.254], [-11.733, 10.12, 16.125], [-8.293, 5.646, 19.568], [-8.247, 7.892, 20.802], [-6.557, 6.823, 16.661], [-10.176, 9.053, 19.584], [-10.033, 11.05, 21.226], [-8.131, 9.917, 16.657], [-11.886, 12.113, 19.802], [-11.902, 14.24, 21.243], [-9.88, 12.955, 16.169], [-4.554, 5.77, 19.716], [-4.621, 7.857, 21.206], [-3.052, 6.808, 16.158], [-6.279, 8.983, 19.575], [-6.42, 11.039, 21.136], [-4.576, 9.83, 16.134], [-8.257, 12.14, 19.733], [-8.25, 14.24, 21.22], [-5.892, 12.959, 16.134], [-10.082, 15.24, 19.726], [-10.092, 17.396, 21.111], [-8.684, 16.016, 16.138], [-2.492, 9.152, 14.99], [-5.04, 7.619, 14.977], [-1.056, 6.509, 14.836], [-6.624, 5.054, 15.055], [-3.27, 4.498, 15.012], [-0.877, 2.14, 15.014], [-10.022, 2.318, 14.972], [-6.945, 2.171, 14.834], [-4.109, 1.253, 15.011], [-0.242, -0.774, 14.848], [-8.526, -0.388, 14.997], [-5.93, -1.831, 14.981], [-2.912, -1.926, 15.041], [-7.867, -4.725, 15.04], [-4.585, -4.749, 15.193], [-6.432, -7.381, 14.986], [-10.509, -1.319, 12.164], [-3.655, 5.803, 12.164], [-9.595, -4.484, 12.164], [-5.94, 3.429, 12.164], [-2.741, 2.638, 12.164], [-8.681, -7.65, 12.164], [-8.224, 1.055, 12.164], [-5.026, 0.264, 12.164], [-1.828, -0.528, 12.164], [-11.422, 1.846, 12.164], [-7.31, -2.11, 12.164], [-4.112, -2.902, 12.164], [-4.569, 8.969, 12.164], [-6.397, -5.276, 12.164], [-6.854, 6.595, 12.164], [-9.138, 4.221, 12.164], [-2.741, 9.496, 9.558], [-5.026, 7.122, 9.558], [-1.828, 6.331, 9.558], [-7.31, 4.748, 9.558], [-4.112, 3.957, 9.558], [-0.914, 3.166, 9.558], [-9.595, 2.374, 9.558], [-6.397, 1.583, 9.558], [-3.198, 0.791, 9.558], [0.0, 0.0, 9.558], [-8.681, -0.791, 9.558], [-5.483, -1.583, 9.558], [-2.284, -2.374, 9.558], [-7.767, -3.957, 9.558], [-4.569, -4.748, 9.558], [-6.854, -7.122, 9.558], [-10.509, -1.319, 7.0], [-3.655, 5.803, 7.0], [-9.595, -4.484, 7.0], [-5.94, 3.429, 7.0], [-2.741, 2.638, 7.0], [-8.681, -7.65, 7.0], [-8.224, 1.055, 7.0], [-5.026, 0.264, 7.0], [-1.828, -0.528, 7.0], [-11.422, 1.846, 7.0], [-7.31, -2.11, 7.0], [-4.112, -2.902, 7.0], [-4.569, 8.969, 7.0], [-6.397, -5.276, 7.0], [-6.854, 6.595, 7.0], [-9.138, 4.221, 7.0]]}, "structure_after_dft": {"cell_A": [[-3.655, 12.662, 0.0], [-9.138, -9.496, 0.0], [0.0, 0.0, 28.254]], "symbols": ["Sn", "S", "S", "Sn", "S", "S", "Sn", "S", "S", "Sn", "S", "S", "Sn", "S", "S", "Sn", "S", "S", "Sn", "S", "S", "Sn", "S", "S", "Sn", "S", "S", "Sn", "S", "S", "Sn", "S", "S", "Sn", "S", "S", "Sn", "S", "S", "Sc", "Sc", "Sc", "Sc", "Sc", "Sc", "Sc", "Sc", "Sc", "Sc", "Sc", "Sc", "Sc", "Sc", "Sc", "Sc", "Sc", "Sc", "Sc", "Sc", "Sc", "Sc", "Sc", "Sc", "Sc", "Sc", "Sc", "Sc", "Sc", "Sc", "Sc", "Sc", "Sc", "Sc", "Sc", "Sc", "Sc", "Sc", "Sc", "Sc", "Sc", "Sc", "Sc", "Sc", "Sc", "Sc", "Sc", "Sc", "Sc", "Sc", "Sc", "Sc", "Sc", "Sc", "Sc", "Sc", "Sc", "Sc", "Sc", "Sc", "Sc", "Sc", "Sc", "Sc"], "positions_A": [[-11.895, -0.56, 19.753], [-11.908, 1.56, 21.213], [-10.063, 0.526, 16.696], [-13.697, 2.605, 19.689], [-13.747, 4.729, 21.142], [-11.78, 3.968, 16.222], [-15.551, 5.788, 19.657], [-15.534, 7.88, 21.141], [-13.746, 7.422, 16.099], [-10.083, 2.633, 19.753], [-10.097, 4.767, 21.187], [-8.435, 3.815, 16.171], [-11.913, 5.788, 19.684], [-11.89, 7.908, 21.131], [-10.044, 6.998, 16.681], [-13.721, 8.986, 19.688], [-13.71, 11.058, 21.214], [-11.682, 10.124, 16.174], [-8.274, 5.71, 19.622], [-8.24, 7.899, 20.967], [-6.54, 6.787, 16.676], [-10.118, 9.025, 19.624], [-10.025, 11.074, 21.19], [-8.112, 9.929, 16.679], [-11.88, 12.128, 19.754], [-11.897, 14.245, 21.213], [-9.875, 12.945, 16.228], [-4.575, 5.774, 19.684], [-4.598, 7.857, 21.187], [-3.048, 6.798, 16.221], [-6.326, 8.964, 19.623], [-6.407, 11.054, 21.133], [-4.595, 9.77, 16.17], [-8.233, 12.135, 19.688], [-8.232, 14.254, 21.144], [-5.893, 12.914, 16.09], [-10.096, 15.271, 19.689], [-10.079, 17.396, 21.131], [-8.721, 16.034, 16.096], [-2.492, 9.09, 15.096], [-5.005, 7.59, 14.98], [-1.025, 6.517, 14.9], [-6.662, 5.041, 15.018], [-3.247, 4.522, 15.026], [-0.86, 2.108, 15.025], [-10.073, 2.34, 15.083], [-6.985, 2.179, 14.91], [-4.15, 1.25, 15.032], [-0.243, -0.818, 14.914], [-8.484, -0.38, 15.088], [-5.928, -1.807, 14.991], [-2.888, -1.964, 15.017], [-7.848, -4.69, 15.029], [-4.577, -4.756, 15.298], [-6.46, -7.396, 14.985], [-10.509, -1.319, 12.164], [-3.655, 5.803, 12.164], [-9.595, -4.484, 12.164], [-5.94, 3.429, 12.164], [-2.741, 2.638, 12.164], [-8.681, -7.65, 12.164], [-8.224, 1.055, 12.164], [-5.026, 0.264, 12.164], [-1.828, -0.528, 12.164], [-11.422, 1.846, 12.164], [-7.31, -2.11, 12.164], [-4.112, -2.902, 12.164], [-4.569, 8.969, 12.164], [-6.397, -5.276, 12.164], [-6.854, 6.595, 12.164], [-9.138, 4.221, 12.164], [-2.741, 9.496, 9.535], [-5.026, 7.122, 9.535], [-1.828, 6.331, 9.535], [-7.31, 4.748, 9.535], [-4.112, 3.957, 9.535], [-0.914, 3.166, 9.535], [-9.595, 2.374, 9.535], [-6.397, 1.583, 9.535], [-3.198, 0.791, 9.535], [0.0, 0.0, 9.535], [-8.681, -0.791, 9.535], [-5.483, -1.583, 9.535], [-2.284, -2.374, 9.535], [-7.767, -3.957, 9.535], [-4.569, -4.748, 9.535], [-6.854, -7.122, 9.535], [-10.509, -1.319, 7.013], [-3.655, 5.803, 7.013], [-9.595, -4.484, 7.013], [-5.94, 3.429, 7.013], [-2.741, 2.638, 7.013], [-8.681, -7.65, 7.013], [-8.224, 1.055, 7.013], [-5.026, 0.264, 7.013], [-1.828, -0.528, 7.013], [-11.422, 1.846, 7.013], [-7.31, -2.11, 7.013], [-4.112, -2.902, 7.013], [-4.569, 8.969, 7.013], [-6.397, -5.276, 7.013], [-6.854, 6.595, 7.013], [-9.138, 4.221, 7.013]]}}, {"contact_thickness": "5 planes", "contact_strains": [-0.0074, -0.0074], "area_A2": 150.42, "weight": 0.5, "values": {"electron_barrier_eV": 1.032, "hole_barrier_eV": 1.432, "work_function_of_slab_underside_eV": 3.713, "vacuum_level_change_on_adding_sheet_eV": 2.296, "rigid_work_of_separation_J_per_m2": 9.667, "spacing_between_outer_planes_A": 1.303}, "largest_force_eV_per_A": 0.036, "structure_from_learned_potential": {"cell_A": [[-3.655, 12.662, 0.0], [-9.138, -9.496, 0.0], [0.0, 0.0, 30.882]], "symbols": ["Sn", "S", "S", "Sn", "S", "S", "Sn", "S", "S", "Sn", "S", "S", "Sn", "S", "S", "Sn", "S", "S", "Sn", "S", "S", "Sn", "S", "S", "Sn", "S", "S", "Sn", "S", "S", "Sn", "S", "S", "Sn", "S", "S", "Sn", "S", "S", "Sc", "Sc", "Sc", "Sc", "Sc", "Sc", "Sc", "Sc", "Sc", "Sc", "Sc", "Sc", "Sc", "Sc", "Sc", "Sc", "Sc", "Sc", "Sc", "Sc", "Sc", "Sc", "Sc", "Sc", "Sc", "Sc", "Sc", "Sc", "Sc", "Sc", "Sc", "Sc", "Sc", "Sc", "Sc", "Sc", "Sc", "Sc", "Sc", "Sc", "Sc", "Sc", "Sc", "Sc", "Sc", "Sc", "Sc", "Sc", "Sc", "Sc", "Sc", "Sc", "Sc", "Sc", "Sc", "Sc", "Sc", "Sc", "Sc", "Sc", "Sc", "Sc", "Sc", "Sc", "Sc", "Sc", "Sc", "Sc", "Sc", "Sc", "Sc", "Sc", "Sc", "Sc", "Sc", "Sc", "Sc", "Sc", "Sc", "Sc"], "positions_A": [[-11.899, 1.011, 22.384], [-11.917, 3.164, 23.776], [-10.515, 1.767, 18.78], [-13.765, 4.074, 22.22], [-13.728, 6.321, 23.453], [-12.036, 5.238, 19.299], [-15.647, 7.481, 22.219], [-15.518, 9.477, 23.864], [-13.61, 8.338, 19.295], [-10.042, 4.196, 22.366], [-10.098, 6.287, 23.85], [-8.538, 5.219, 18.799], [-11.76, 7.415, 22.227], [-11.898, 9.466, 23.796], [-10.062, 8.241, 18.765], [-13.73, 10.57, 22.388], [-13.729, 12.666, 23.882], [-11.374, 11.369, 18.771], [-8.245, 7.352, 22.424], [-8.254, 9.475, 23.874], [-6.421, 8.45, 19.266], [-10.051, 10.548, 22.386], [-10.081, 12.645, 23.872], [-8.125, 11.881, 18.81], [-11.901, 13.696, 22.411], [-11.885, 15.81, 23.856], [-10.133, 15.32, 18.762], [-4.567, 7.378, 22.431], [-4.593, 9.5, 23.879], [-2.579, 8.206, 18.815], [-6.427, 10.55, 22.422], [-6.434, 12.69, 23.848], [-4.746, 11.682, 18.785], [-8.271, 13.677, 22.362], [-8.23, 15.824, 23.761], [-6.372, 14.915, 19.301], [-10.093, 16.889, 22.365], [-10.059, 18.971, 23.876], [-8.085, 18.031, 18.764], [-3.293, 10.082, 17.474], [-4.874, 7.524, 17.636], [-2.278, 6.083, 17.625], [-6.546, 4.922, 17.471], [-4.214, 3.186, 17.681], [-0.929, 3.164, 17.839], [-8.758, 2.909, 17.648], [-6.363, 0.554, 17.653], [-2.771, 0.533, 17.628], [0.684, 0.302, 17.695], [-9.599, -0.338, 17.662], [-5.723, -2.36, 17.49], [-2.713, -2.429, 17.612], [-8.395, -3.514, 17.668], [-4.32, -5.097, 17.628], [-6.867, -6.635, 17.61], [-10.509, -1.319, 14.805], [-3.655, 5.803, 14.805], [-9.595, -4.484, 14.805], [-5.94, 3.429, 14.805], [-2.741, 2.638, 14.805], [-8.681, -7.65, 14.805], [-8.224, 1.055, 14.805], [-5.026, 0.264, 14.805], [-1.828, -0.528, 14.805], [-11.422, 1.846, 14.805], [-7.31, -2.11, 14.805], [-4.112, -2.902, 14.805], [-4.569, 8.969, 14.805], [-6.397, -5.276, 14.805], [-6.854, 6.595, 14.805], [-9.138, 4.221, 14.805], [-2.741, 9.496, 12.183], [-5.026, 7.122, 12.183], [-1.828, 6.331, 12.183], [-7.31, 4.748, 12.183], [-4.112, 3.957, 12.183], [-0.914, 3.166, 12.183], [-9.595, 2.374, 12.183], [-6.397, 1.583, 12.183], [-3.198, 0.791, 12.183], [0.0, 0.0, 12.183], [-8.681, -0.791, 12.183], [-5.483, -1.583, 12.183], [-2.284, -2.374, 12.183], [-7.767, -3.957, 12.183], [-4.569, -4.748, 12.183], [-6.854, -7.122, 12.183], [-10.509, -1.319, 9.544], [-3.655, 5.803, 9.544], [-9.595, -4.484, 9.544], [-5.94, 3.429, 9.544], [-2.741, 2.638, 9.544], [-8.681, -7.65, 9.544], [-8.224, 1.055, 9.544], [-5.026, 0.264, 9.544], [-1.828, -0.528, 9.544], [-11.422, 1.846, 9.544], [-7.31, -2.11, 9.544], [-4.112, -2.902, 9.544], [-4.569, 8.969, 9.544], [-6.397, -5.276, 9.544], [-6.854, 6.595, 9.544], [-9.138, 4.221, 9.544], [-2.741, 9.496, 7.0], [-5.026, 7.122, 7.0], [-1.828, 6.331, 7.0], [-7.31, 4.748, 7.0], [-4.112, 3.957, 7.0], [-0.914, 3.166, 7.0], [-9.595, 2.374, 7.0], [-6.397, 1.583, 7.0], [-3.198, 0.791, 7.0], [0.0, 0.0, 7.0], [-8.681, -0.791, 7.0], [-5.483, -1.583, 7.0], [-2.284, -2.374, 7.0], [-7.767, -3.957, 7.0], [-4.569, -4.748, 7.0], [-6.854, -7.122, 7.0]]}, "structure_after_dft": {"cell_A": [[-3.655, 12.662, 0.0], [-9.138, -9.496, 0.0], [0.0, 0.0, 30.882]], "symbols": ["Sn", "S", "S", "Sn", "S", "S", "Sn", "S", "S", "Sn", "S", "S", "Sn", "S", "S", "Sn", "S", "S", "Sn", "S", "S", "Sn", "S", "S", "Sn", "S", "S", "Sn", "S", "S", "Sn", "S", "S", "Sn", "S", "S", "Sn", "S", "S", "Sc", "Sc", "Sc", "Sc", "Sc", "Sc", "Sc", "Sc", "Sc", "Sc", "Sc", "Sc", "Sc", "Sc", "Sc", "Sc", "Sc", "Sc", "Sc", "Sc", "Sc", "Sc", "Sc", "Sc", "Sc", "Sc", "Sc", "Sc", "Sc", "Sc", "Sc", "Sc", "Sc", "Sc", "Sc", "Sc", "Sc", "Sc", "Sc", "Sc", "Sc", "Sc", "Sc", "Sc", "Sc", "Sc", "Sc", "Sc", "Sc", "Sc", "Sc", "Sc", "Sc", "Sc", "Sc", "Sc", "Sc", "Sc", "Sc", "Sc", "Sc", "Sc", "Sc", "Sc", "Sc", "Sc", "Sc", "Sc", "Sc", "Sc", "Sc", "Sc", "Sc", "Sc", "Sc", "Sc", "Sc", "Sc", "Sc", "Sc"], "positions_A": [[-11.921, 1.029, 22.323], [-11.908, 3.157, 23.762], [-10.548, 1.785, 18.735], [-13.757, 4.132, 22.25], [-13.723, 6.321, 23.597], [-12.03, 5.205, 19.298], [-15.6, 7.448, 22.251], [-15.509, 9.496, 23.82], [-13.592, 8.346, 19.299], [-10.057, 4.196, 22.318], [-10.081, 6.28, 23.818], [-8.537, 5.219, 18.847], [-11.809, 7.386, 22.252], [-11.889, 9.474, 23.766], [-10.071, 8.191, 18.797], [-13.714, 10.558, 22.321], [-13.715, 12.674, 23.782], [-11.372, 11.334, 18.729], [-8.238, 7.359, 22.383], [-8.251, 9.478, 23.844], [-6.413, 8.443, 19.312], [-10.042, 10.527, 22.323], [-10.089, 12.649, 23.78], [-8.117, 11.885, 18.85], [-11.896, 13.707, 22.298], [-11.88, 15.8, 23.782], [-10.094, 15.339, 18.735], [-4.572, 7.384, 22.385], [-4.586, 9.501, 23.845], [-2.57, 8.194, 18.859], [-6.426, 10.55, 22.382], [-6.441, 12.685, 23.816], [-4.78, 11.717, 18.798], [-8.258, 13.706, 22.316], [-8.232, 15.828, 23.76], [-6.387, 14.919, 19.302], [-10.07, 16.905, 22.323], [-10.055, 18.977, 23.847], [-8.035, 18.044, 18.801], [-3.32, 10.086, 17.536], [-4.842, 7.535, 17.694], [-2.278, 6.11, 17.62], [-6.519, 4.93, 17.528], [-4.195, 3.23, 17.656], [-0.922, 3.16, 17.91], [-8.735, 2.936, 17.655], [-6.343, 0.531, 17.655], [-2.798, 0.515, 17.614], [0.646, 0.288, 17.65], [-9.629, -0.337, 17.664], [-5.724, -2.39, 17.549], [-2.755, -2.417, 17.682], [-8.364, -3.546, 17.643], [-4.316, -5.145, 17.698], [-6.833, -6.648, 17.608], [-10.509, -1.319, 14.786], [-3.655, 5.803, 14.786], [-9.595, -4.484, 14.786], [-5.94, 3.429, 14.786], [-2.741, 2.638, 14.786], [-8.681, -7.65, 14.786], [-8.224, 1.055, 14.786], [-5.026, 0.264, 14.786], [-1.828, -0.528, 14.786], [-11.422, 1.846, 14.786], [-7.31, -2.11, 14.786], [-4.112, -2.902, 14.786], [-4.569, 8.969, 14.786], [-6.397, -5.276, 14.786], [-6.854, 6.595, 14.786], [-9.138, 4.221, 14.786], [-2.741, 9.496, 12.174], [-5.026, 7.122, 12.174], [-1.828, 6.331, 12.174], [-7.31, 4.748, 12.174], [-4.112, 3.957, 12.174], [-0.914, 3.166, 12.174], [-9.595, 2.374, 12.174], [-6.397, 1.583, 12.174], [-3.198, 0.791, 12.174], [0.0, 0.0, 12.174], [-8.681, -0.791, 12.174], [-5.483, -1.583, 12.174], [-2.284, -2.374, 12.174], [-7.767, -3.957, 12.174], [-4.569, -4.748, 12.174], [-6.854, -7.122, 12.174], [-10.509, -1.319, 9.57], [-3.655, 5.803, 9.57], [-9.595, -4.484, 9.57], [-5.94, 3.429, 9.57], [-2.741, 2.638, 9.57], [-8.681, -7.65, 9.57], [-8.224, 1.055, 9.57], [-5.026, 0.264, 9.57], [-1.828, -0.528, 9.57], [-11.422, 1.846, 9.57], [-7.31, -2.11, 9.57], [-4.112, -2.902, 9.57], [-4.569, 8.969, 9.57], [-6.397, -5.276, 9.57], [-6.854, 6.595, 9.57], [-9.138, 4.221, 9.57], [-2.741, 9.496, 7.03], [-5.026, 7.122, 7.03], [-1.828, 6.331, 7.03], [-7.31, 4.748, 7.03], [-4.112, 3.957, 7.03], [-0.914, 3.166, 7.03], [-9.595, 2.374, 7.03], [-6.397, 1.583, 7.03], [-3.198, 0.791, 7.03], [0.0, 0.0, 7.03], [-8.681, -0.791, 7.03], [-5.483, -1.583, 7.03], [-2.284, -2.374, 7.03], [-7.767, -3.957, 7.03], [-4.569, -4.748, 7.03], [-6.854, -7.122, 7.03]]}}], "notes_on_the_results": {"notes": ["in the first cell, the contact's top atoms have rearranged, by up to 1.05 Å over the learned potential's relaxation and DFT's, while the slab's underside was held flat, so the barriers and the step in the vacuum level include any change that this makes in the contact", "in the first cell, the atoms of the sheet's lowest plane lie from 1.07 to 1.67 Å over the contact's top plane, and the barriers are means over places that differ by up to 0.03 eV", "in the second cell, the contact's top atoms have rearranged, by up to 1.05 Å over the learned potential's relaxation and DFT's, while the slab's underside was held flat, so the barriers and the step in the vacuum level include any change that this makes in the contact", "in the second cell, the atoms of the sheet's lowest plane lie from 1.08 to 1.66 Å over the contact's top plane, and the barriers are means over places that differ by up to 0.03 eV", "a bond in the sheet has changed by over 10%, so the barriers only say where the free sheet's edges would lie"]}, "run_times": ["starting structure from the learned potential PET-MAD, 2 runs (103 to 119 atoms): 113 to 143 s each on 16 vCPUs (AMD EPYC).", "r²SCAN+rVV10 relaxation in our DFT code, 2 runs (103 to 119 atoms): 303 to 718 s each on 60 vCPUs (AMD EPYC).", "r²SCAN+rVV10 single point in our DFT code, 2 runs (103 to 119 atoms): 230 to 307 s each on 60 vCPUs (AMD EPYC).", "r²SCAN+rVV10 single points on the whole and its two parts in our DFT code, 2 runs (103 to 119 atoms): 249 to 320 s each on 60 vCPUs (AMD EPYC, Intel Xeon)."]}